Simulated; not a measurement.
{"formula": "Sr3ZrSi2O9", "space_group": "P2_1/c", "property": "electric field gradients and quadrupole couplings", "method": {"name": "r²SCAN", "program": "dft", "known_error": "In our tests on 74 crystals, 83 quadrupole couplings of various elements lay typically 10% from the measured ones, and within 25% four times in five, though small ones can be far off."}, "notes": ["The gradients are for atoms at rest. Vzz is the tensor's principal value of largest size. A coupling is the size of eQVzz/h, for the isotope's tabulated quadrupole moment Q (Stone, IAEA, INDC(NDS)-0833, 2021). A site's number counts its element's sites in the structure's order.", "The remaining notes are on the crystal's structure and ground state.", "The gap in r²SCAN is typically 20 to 30% too narrow, by our tests."], "caution": "Some of these results are doubtful; see the notes after them.", "structure": {"cell": {"a": 7.597, "b": 10.368, "c": 10.943, "beta": 91.24}, "sites": [["Sr", "4e", 0.1182, 0.1594, 0.0804], ["Sr", "4e", 0.3688, 0.0796, 0.3856], ["Sr", "4e", 0.3697, 0.6841, 0.4053], ["Zr", "4e", 0.1192, 0.5582, 0.1122], ["Si", "4e", 0.1679, 0.6271, 0.6897], ["Si", "4e", 0.4069, 0.137, 0.7966], ["O", "4e", 0.0821, 0.5074, 0.7628], ["O", "4e", 0.0889, 0.1104, 0.5078], ["O", "4e", 0.1061, 0.7302, 0.2334], ["O", "4e", 0.1462, 0.6014, 0.5453], ["O", "4e", 0.3147, 0.0051, 0.7486], ["O", "4e", 0.3259, 0.6118, 0.0176], ["O", "4e", 0.359, 0.2368, 0.2154], ["O", "4e", 0.3797, 0.6132, 0.7315], ["O", "4e", 0.3813, 0.1646, 0.9401]], "relaxed_in": "r²SCAN", "starting_structure": "a guess, made by putting other elements into another crystal's structure, and relaxing or resizing it with learned potentials"}, "values": {"sites": {"Sr1": {"Vzz_1e21_V_per_m2": -5.94, "asymmetry": 0.85, "isotope": "87Sr", "quadrupole_coupling_size_MHz": 43.8, "highest_NQR_line_MHz": 6.85}, "Sr2": {"Vzz_1e21_V_per_m2": -6.19, "asymmetry": 0.74, "isotope": "87Sr", "quadrupole_coupling_size_MHz": 45.7, "highest_NQR_line_MHz": 7.26}, "Sr3": {"Vzz_1e21_V_per_m2": 7.13, "asymmetry": 0.33, "isotope": "87Sr", "quadrupole_coupling_size_MHz": 52.6, "highest_NQR_line_MHz": 8.69}, "Zr": {"Vzz_1e21_V_per_m2": 10.3, "asymmetry": 0.74, "isotope": "91Zr", "quadrupole_coupling_size_MHz": 44.0, "highest_NQR_line_MHz": 12.2}, "Si1": {"Vzz_1e21_V_per_m2": 3.54, "asymmetry": 0.25}, "Si2": {"Vzz_1e21_V_per_m2": 3.89, "asymmetry": 0.11}, "O1": {"Vzz_1e21_V_per_m2": 4.44, "asymmetry": 0.39, "Vzz_axis": "towards a neighbouring Si", "isotope": "17O", "quadrupole_coupling_size_MHz": 2.75, "highest_NQR_line_MHz": 0.801}, "O2": {"Vzz_1e21_V_per_m2": 0.99, "asymmetry": 0.49, "Vzz_axis": "at 37° to its shortest bond (to Zr)", "isotope": "17O", "quadrupole_coupling_size_MHz": 0.612, "highest_NQR_line_MHz": 0.176}, "O3": {"Vzz_1e21_V_per_m2": 4.04, "asymmetry": 0.48, "Vzz_axis": "towards a neighbouring Si", "isotope": "17O", "quadrupole_coupling_size_MHz": 2.5, "highest_NQR_line_MHz": 0.72}, "O4": {"Vzz_1e21_V_per_m2": 4.07, "asymmetry": 0.26, "Vzz_axis": "towards a neighbouring Si", "isotope": "17O", "quadrupole_coupling_size_MHz": 2.52, "highest_NQR_line_MHz": 0.746}, "O5": {"Vzz_1e21_V_per_m2": 4.36, "asymmetry": 0.55, "Vzz_axis": "towards a neighbouring Si", "isotope": "17O", "quadrupole_coupling_size_MHz": 2.7, "highest_NQR_line_MHz": 0.769}, "O6": {"Vzz_1e21_V_per_m2": 1.38, "asymmetry": 0.89, "Vzz_axis": "at 86° to its shortest bond (to Zr)", "isotope": "17O", "quadrupole_coupling_size_MHz": 0.853, "highest_NQR_line_MHz": 0.23}, "O7": {"Vzz_1e21_V_per_m2": 4.38, "asymmetry": 0.1, "Vzz_axis": "towards a neighbouring Si", "isotope": "17O", "quadrupole_coupling_size_MHz": 2.71, "highest_NQR_line_MHz": 0.812}, "O8": {"Vzz_1e21_V_per_m2": 7.73, "asymmetry": 0.12, "Vzz_axis": "along a", "isotope": "17O", "quadrupole_coupling_size_MHz": 4.79, "highest_NQR_line_MHz": 1.43}, "O9": {"Vzz_1e21_V_per_m2": 3.78, "asymmetry": 0.27, "Vzz_axis": "towards a neighbouring Si", "isotope": "17O", "quadrupole_coupling_size_MHz": 2.34, "highest_NQR_line_MHz": 0.692}}}, "ground_state": {"method": "r²SCAN", "program": "dft", "energy_above_hull_meV_per_atom": 0, "magnetic_order": "none"}, "notes_on_the_results": {"notes": ["By Löwdin's projections, O1's p orbital along the axis of Vzz holds 1.63 electrons, and the two across it 1.75 each on average; O7's p orbital along the axis of Vzz holds 1.63 electrons, and the two across it 1.74 each on average; O8's p orbital along the axis of Vzz holds 1.60 electrons, and the two across it 1.79 each on average. These counts move charge from anions to cations, so they compare only between sites with like neighbours, and to about 0.03 electron. In our tests an imbalance of under 0.2 electron followed the gradient poorly.", "Where the asymmetry is near 1, Vzz's sign and axis say little."]}, "run_times": {"this_property": ["r²SCAN single point with electric field gradients (60 atoms, 54 k-points): 31 s on 16 vCPUs (AMD EPYC).", "r²SCAN single point (60 atoms, 54 k-points): 49 s on 16 vCPUs (AMD EPYC).", "Together these used 21 vCPU-minutes."]}}